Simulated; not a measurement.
{"formula": "YSc2ZrO", "space_group": "P4/mmm", "property": "orbital make-up of the electronic states", "method": {"name": "r²SCAN, with Löwdin's projections of the states", "program": "our DFT code", "known_error": "In our tests on 61 crystals, our DFT code and VASP agreed within 0.05 eV on a centre and 1 point on a share nine times in ten, but another choice of orbitals often changes a share by 10 to 60% of itself, and typically moves a centre by 0.1 eV, or by 0.3 for an early metal's d and 0.7 for a metal's p."}, "notes": ["Our DFT code projects the states on free atoms' orbitals, made orthogonal by Löwdin's method, and our own script averages over energy, so counts and shares are approximate.", "A shell's centre is the mean energy of the middle 80% of its filled states, over all its element's atoms, and its marks are the means around their 10% and 90% points. Its count includes its share of the bonds, so a formally empty shell has one too.", "What a shell has below the lowest energy that is counted, as in the 2s bands of N, O and F, is left out, so its count can be short.", "Energies are from the Fermi level, and states are counted down to −12 eV. A shell may have gaps between its marks, so its centre is a mean and needn't be a level. Weight in a distant band can pull a mark far out, and the centre too.", "Densities of states are of both spins, and are converged to about 5%, except beside narrow peaks and in dips. Those at the Fermi level are averaged over about 0.1 eV, so beside a steep edge they take in its tail.", "The rest of the states lies in shells that aren't named, such as most elements' outer s, or in no orbital, as between the atoms. Most metals' empty p shells aren't projected on, so their neighbours' counts and shares take in part of that weight.", "The d shells of Y and Sc are wide enough to take in part of the neighbours' states, so their weight in the filled states and at the Fermi level can be too high.", "The remaining notes are on the crystal's structure and ground state.", "r²SCAN can give a metal moments that are too large, or that the real one lacks, and can choose the wrong order."], "caution": "The crystal's structure or ground state is in some doubt; see the notes after the results.", "values": {"filled_shells": {"Y 4d": {"electrons_per_atom": 2.2, "centre_eV": -1.34, "lower_mark_eV": -4.6, "upper_mark_eV": -0.3}, "Sc 3d": {"electrons_per_atom": 1.7, "centre_eV": -1.47, "lower_mark_eV": -5.6, "upper_mark_eV": -0.2}, "Zr 4d": {"electrons_per_atom": 3.1, "centre_eV": -0.96, "lower_mark_eV": -1.9, "upper_mark_eV": -0.2}, "O 2p": {"electrons_per_atom": 5.0, "centre_eV": -5.92, "lower_mark_eV": -6.6, "upper_mark_eV": -5.1}}, "states_at_the_fermi_level_per_eV_per_atom": 0.8, "mean_states_per_eV_per_atom_in_ranges_from_the_fermi_level": {"−1.5 to 0 eV": 0.94, "−0.3 to 0 eV": 0.94, "0 to 0.3 eV": 0.79, "0 to 1.5 eV": 0.84}, "shares_at_the_fermi_level_percent": {"Sc 3d": 36, "Zr 4d": 31, "Y 4d": 18, "O 2p": 1, "the rest": 14}, "states_at_the_fermi_level_per_eV_per_atom_of_its_element": {"Y 4d": 0.73, "Sc 3d": 0.72, "Zr 4d": 1.25, "O 2p": 0.027}}, "structure": {"cell": {"a": 4.476, "c": 5.003}, "sites": [["Y", "1a", 0, 0, 0], ["Sc", "2e", 0, 0.5, 0.5], ["Zr", "1c", 0.5, 0.5, 0], ["O", "1b", 0, 0, 0.5]], "relaxed_in": "r²SCAN", "starting_structure": "a calculated one from the Alexandria database"}, "ground_state": {"method": "r²SCAN", "program": "our DFT code", "energy_above_hull_meV_per_atom": 123, "magnetic_order": "ferromagnetic"}, "notes_on_the_results": {"notes": ["Within 1.5 eV of the Fermi level the density of states, per eV and atom and averaged over about 0.1 eV, is highest (1.13) at −0.80 eV. Within 1.5 eV of the Fermi level it is lowest (0.71) at +1.20 eV.", "The remaining notes are on the crystal's structure and ground state.", "In its magnetic order, a distortion shifts atoms by up to 0.07 Å, which is averaged out in the structure that is given."]}, "run_times": {"this_property": ["Our DFT code, r²SCAN single point with density of states (10 atoms, 224 k-points, 1,560-point k-mesh for the density of states, spin-polarised): 76 s on 16 vCPUs (Intel Xeon)."]}}